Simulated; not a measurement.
{"formula": "Ca2Pb3SnTe6", "space_group": "C2/m", "property": "electric field gradients and quadrupole couplings", "method": {"name": "r²SCAN+rVV10", "program": "dft", "known_error": "In our tests on 74 crystals, 83 quadrupole couplings of various elements lay typically 10% from the measured ones, and within 25% four times in five, though small ones can be far off."}, "notes": ["The gradients are for atoms at rest. Vzz is the tensor's principal value of largest size. A coupling is the size of eQVzz/h, for the isotope's tabulated quadrupole moment Q (Stone, IAEA, INDC(NDS)-0833, 2021). A site's number counts its element's sites in the structure's order.", "Spin–orbit coupling is left out, which can move the gradients at and beside Pb, Sn and Te. In our tests it moved some heavy elements' by next to nothing, and Bi's in Bi₂Se₃ by over half.", "We haven't compared a gradient at Pb1 and Pb2 with measurement, so the known error doesn't cover it.", "The remaining notes are on the crystal's structure and ground state.", "The ground state's two gaps alone don't show whether spin–orbit coupling has inverted the bands.", "Without spin–orbit coupling, the gap in r²SCAN+rVV10 of a compound of Pb, Bi or Po can be far wider than the real one, as it is in PbTe and Bi₂Te₃.", "With spin–orbit coupling a gap in r²SCAN+rVV10 is usually too narrow, unless the bands are inverted, so it needn't be nearer the real one than the gap without."], "structure": {"cell": {"a": 19.834, "b": 4.537, "c": 9.111, "beta": 103.45}, "sites": [["Ca", "4i", 0.333, 0, 0.1656], ["Pb", "2a", 0, 0, 0], ["Pb", "4i", 0.333, 0, 0.6658], ["Sn", "2c", 0, 0, 0.5], ["Te", "4i", 0.1645, 0, 0.5885], ["Te", "4i", 0.1683, 0, 0.0796], ["Te", "4i", 0.498, 0, 0.2545]], "relaxed_in": "r²SCAN+rVV10", "starting_structure": "a calculated one from the Alexandria database"}, "values": {"sites": {"Ca": {"Vzz_1e21_V_per_m2": 0.083, "asymmetry": 0.72, "Vzz_axis": "at 54° to its shortest bond (to Te)", "isotope": "43Ca", "quadrupole_coupling_size_MHz": 0.082, "highest_NQR_line_MHz": 0.017}, "Pb1": {"Vzz_1e21_V_per_m2": 7.47, "asymmetry": 0.14}, "Pb2": {"Vzz_1e21_V_per_m2": -3.28, "asymmetry": 0.65}, "Sn": {"Vzz_1e21_V_per_m2": 0.94, "asymmetry": 0.21}, "Te1": {"Vzz_1e21_V_per_m2": 13.9, "asymmetry": 0.18}, "Te2": {"Vzz_1e21_V_per_m2": 2.1, "asymmetry": 0.05}, "Te3": {"Vzz_1e21_V_per_m2": -13.7, "asymmetry": 0.02}}}, "ground_state": {"method": "r²SCAN+rVV10", "program": "dft", "energy_above_hull_meV_per_atom": 19, "magnetic_order": "none"}, "run_times": {"this_property": ["r²SCAN+rVV10 single point with electric field gradients (12 atoms, 96 k-points): 17 s on 16 vCPUs (Intel Xeon)."]}}